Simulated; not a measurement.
{"formula": "C18H15ClN2O2S", "space_group": "P-1", "property": "effective masses", "method": {"name": "r²SCAN+rVV10 without spin–orbit coupling or phonons, as the bare bands' conductivity masses, averaged over each edge's carriers at 300 K", "program": "The DFT code and BoltzTraP2 26.3.1"}, "notes": ["A carrier's mass is the harmonic mean over directions.", "The distance to the next band is the least at one k-point, among the states within 0.1 eV of the edge.", "A density-of-states mass gives the effective density of states at 300 K, and can lie under the conductivity mass where a band isn't parabolic.", "Values are capped at 50 mₑ. A heavier mass is only rough, and the interpolation's noise can make it far too light.", "Coordinates of k are in the reciprocal axes of the conventional cell.", "The remaining notes are on the crystal's structure and ground state.", "In a crystal of molecules, the gap in r²SCAN+rVV10 was typically 35 to 45% narrower than by G₀W₀ in our tests."], "values": {"electron_mass_mₑ": 7.0, "electron_masses_by_direction_mₑ": {"at 14° from [1−10]": 3.2, "at 11° from [111]": 15, "at 23° from [01−1]": 20}, "electron_density_of_states_mass_mₑ": 5.2, "effective_density_of_conduction_states_at_300_K_per_cm3": 2.9e+20, "conduction_bottom_at": "zone-boundary point k = (0, 0, 0.5)", "distance_to_the_next_conduction_band_eV": 0.05, "hole_mass_mₑ": 6.3, "hole_masses_by_direction_mₑ": {"at 2° from c": 2.3, "at 13° from the normal to the bc plane": 35, "at 13° from b": "over 50"}, "hole_density_of_states_mass_mₑ": 8.7, "effective_density_of_valence_states_at_300_K_per_cm3": 6.5e+20, "valence_top_at": "zone-boundary point k = (0, 0.5, 0)", "distance_to_the_next_valence_band_eV": 0.01}, "structure": {"cell": {"a": 7.88, "b": 10.061, "c": 10.409, "alpha": 86, "beta": 83.6, "gamma": 81.45}, "sites": [["C", "2i", 0.0052, 0.2368, 0.3985], ["C", "2i", 0.0201, 0.2034, 0.2697], ["C", "2i", 0.0287, 0.5968, 0.3593], ["C", "2i", 0.0617, 0.5407, 0.24], ["C", "2i", 0.1009, 0.1057, 0.5947], ["C", "2i", 0.1152, 0.7512, 0.8035], ["C", "2i", 0.143, 0.1808, 0.4804], ["C", "2i", 0.1436, 0.6771, 0.5537], ["C", "2i", 0.166, 0.6208, 0.4244], ["C", "2i", 0.224, 0.0641, 0.6794], ["C", "2i", 0.2314, 0.5061, 0.1872], ["C", "2i", 0.2629, 0.6747, 0.7474], ["C", "2i", 0.2742, 0.4361, 0.0633], ["C", "2i", 0.312, 0.207, 0.448], ["C", "2i", 0.3321, 0.5828, 0.3632], ["C", "2i", 0.3897, 0.097, 0.6488], ["C", "2i", 0.4361, 0.1657, 0.5329], ["C", "2i", 0.4644, 0.1778, 0.8817], ["H", "2i", 0.0299, 0.9156, 0.3814], ["H", "2i", 0.0439, 0.4797, 0.8104], ["H", "2i", 0.1032, 0.3821, 0.5979], ["H", "2i", 0.134, 0.1394, 0.2298], ["H", "2i", 0.1582, 0.4224, 0.0205], ["H", "2i", 0.1919, 0.008, 0.7694], ["H", "2i", 0.3458, 0.2633, 0.3586], ["H", "2i", 0.3476, 0.3368, 0.0821], ["H", "2i", 0.3549, 0.4913, 0.993], ["H", "2i", 0.3739, 0.6404, 0.8004], ["H", "2i", 0.3326, 0.166, 0.9195], ["H", "2i", 0.4438, 0.5963, 0.4105], ["H", "2i", 0.4515, 0.8439, 0.0408], ["H", "2i", 0.433, 0.813, 0.4902], ["H", "2i", 0.4727, 0.278, 0.8363], ["O", "2i", 0.2931, 0.9178, 0.2929], ["O", "2i", 0.4801, 0.075, 0.1752], ["N", "2i", 0.2737, 0.637, 0.6268], ["N", "2i", 0.3648, 0.5279, 0.2487], ["S", "2i", 0.4617, 0.9426, 0.2347], ["Cl", "2i", 0.1029, 0.7913, 0.9643]], "relaxed_in": "r²SCAN+rVV10", "starting_structure": "a measured one from the Crystallography Open Database"}, "ground_state": {"method": "r²SCAN+rVV10", "program": "dft", "energy_above_hull_meV_per_atom": 258, "magnetic_order": "none"}, "notes_on_the_results": {"notes": ["Holes, whose edge lies at the zone-boundary point k = (0, 0.5, 0): 2.33 mₑ at 2° from c, 34.9 at 13° from the normal to the bc plane and 62 at 13° from b, with a harmonic mean of 6.32. Their density-of-states mass, with all bands and valleys, is 8.73 mₑ. At the edge's own wavevector, the next band lies 0.05 eV lower. Among the states within 0.1 eV of the edge, that vertical distance falls to about 0.01 eV.", "The remaining notes are on the crystal's structure and ground state.", "Its volume ends 6% smaller than in the measured structure from which it began. The calculation leaves out thermal and zero-point expansion."], "on_the_method": {"known_error": "We have no test on crystals of molecules or on bands as narrow as its electrons' and holes', whose masses depend strongly on the functional, and whose real carriers often hop as small polarons."}}, "run_times": {"this_property": ["r²SCAN+rVV10 single point with band energies, 6 runs (78 atoms, 12 k-points): from 6 s (bands at 1 k-point) to 4.2 min (bands at 320 k-points) on 16 vCPUs, summing to 12 min.", "BoltzTraP2, band interpolation and Boltzmann transport (78 atoms, 8 bands, 549 irreducible k-points): 8 s on 4 vCPUs (AMD EPYC).", "Together these used 3.1 vCPU-hours."]}}